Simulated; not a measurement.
{"material": "ErSi on Cd₂SeTe(001)", "family": "semiconductors under one contact", "design": {"semiconductor": "Cd2SeTe", "face": "(001)", "contact": "ErSi"}, "name": "ErSi on Cd₂SeTe(001)", "semiconductor": "Cd2SeTe", "semiconductor_face": "(001)", "contact": "ErSi", "contact_structure": "CrB type", "contact_space_group": "Cmcm", "spin": "none, so any magnetic order is left out", "terminating_element": null, "segregated_element": null, "method": "Periodic cells of alternating semiconductor and contact, each with two interfaces and its own orientation of the contact, which takes the strain. The learned potential PET-MAD chose each cell's endings and arrangement. Our DFT code then relaxed all but the semiconductor's middle in r²SCAN (PAW, 480 eV). A barrier joins r²SCAN's Fermi level to the bulk's HSE06 band edges through the electrostatic potential in that middle, with spin–orbit coupling in the valence edge. It and the interface energy are means of the cell's two interfaces. The interface energy is against the bulk semiconductor and the strained contact, whose strain energy is the learned potential's, at the chemical potentials given, which are in the middle of any range that is left free, and against the pure element for any added atoms. That with no reservoir has each cell at the potentials that favour it least, of those that the two crystals allow with the difference between the two mixed elements held as given. A relaxation has settled once its forces are under 0.12 eV/Å and the next step promises under 0.03 eV, or once they are under 0.35 eV/Å and two steps have gained under 0.03 eV.", "check_against_measurements": {"summary": "The calculated electron barriers were compared with 84 published values, for cleanly laid metals and a few silicides on 16 semiconductors, and their difference between two semiconductors under one contact was 0.42 eV off (root mean square), or 0.38 eV without two partly finished cases. Diamond, SiC, GaN and ZnO were then set aside, as their barriers had been 0.6 to 1.2 eV off in separate checks of changing the contact, and on the other eleven it was 0.30 eV off, against 0.58 eV for predicting none, with barriers that were 0.16 eV too low on average, and nearly 0.4 eV on ZnS, ZnTe and CdTe. The difference between two contacts on one III–V crystal was worse than predicting none, and so was that between two nitrides or other such compounds on Si or Ge. On Ge, counting a later comparison, six of the seven contacts that were calculated under 0.35 eV measure 0.49 to 0.60. The ordered alloys, InAs, GaSb, AlSb, AlP, BP, BAs, BeTe, CdSe, the polar faces of CdS, compound contacts on any of these but Si and Ge, hole barriers, interface energies and the effect of changing the face are unchecked.", "properties": {"electron barrier": {"bar": "missed, with an error in a change of 0.42 eV, against a bar of 0.40 and 1.50 for predicting no change, once two partly finished cases are counted", "least_change_taken_as_resolved": "0.45 eV"}}, "failed": {"a barrier's change between two contacts on one III–V crystal": "an error in a change of 0.22 eV, against a bar of 0.40 and 0.17 for predicting no change", "a barrier's change between two nitrides or other such compounds on Si or Ge": "an error in a change of 0.36 eV, against a bar of 0.40 and 0.26 for predicting no change"}}, "known_limit": "Where our DFT code holds a lanthanide's 4f shell in the core, it uses pslibrary's PAW files with an added f projector. That projector was set by agreement with VASP, so a repeat in VASP isn't wholly independent.", "notes": ["the 4f electrons of Er are held in the core, as for a trivalent atom", "every interface is clean and at 0 K; the search lets the outer 3 to 4 Å of each crystal mix, which for a reactive metal can take up most or all of the contact, as that may be only 11 Å thick", "the search is short and can miss the lowest arrangement, and the barriers have no image lowering or band bending", "the k-mesh is shifted to leave out the zone's centre, so states at a band's very edge aren't sampled; a negative barrier means that the Fermi level lies in the band, and its size is rough", "VASP supplied the band edges' small steps from the k-mesh to the true extrema, and the spin–orbit shift", "the learned potential was given Y in place of Er", "the two mixed elements' chemical potentials differ as the energies of formation of CdSe and CdTe do, or as nearly as the contact allows", "Cd₂SeTe is an ordered crystal, which stands for the alloy with equal parts", "a parent compound's calculated gap is 0.2 to 0.4 eV too narrow, so this crystal's is probably narrower than the real alloy's"], "caution": "Some of these results are doubtful; see the notes after them.", "electron_barrier_eV": -0.12, "hole_barrier_eV": 1.21, "hse06_band_gap_eV": 1.1, "interface_energy_J_per_m2": -1.16, "interface_energy_with_no_reservoir_J_per_m2": 0.21, "values_are": "means over the cells", "cells_without_a_result": 0, "barrier_standard_error_eV": 0.2, "barrier_standard_error_is": "from the difference between a cell's two interfaces", "chemical_potentials_against_the_elements_eV": {"Cd": -0.55, "Se": -0.95, "Te": -0.55, "Er": -0.9, "Si": -0.9}, "cells": [{"contact_face": "(010)", "contact_strains_percent": [6.1, -4.6], "area_angstrom2": 81.0, "formula": "Cd32Er31Se23Si20Te16", "electron_barrier_eV": -0.12, "hole_barrier_eV": 1.21, "interface_energy_J_per_m2": -1.16, "rough_electron_barriers_at_the_semiconductors_upper_and_lower_faces_from_the_field_in_its_middle_eV": [-0.32, 0.09], "depth_of_the_deepest_atom_whose_bonding_differs_from_the_bulks_angstrom": 6.3, "k_mesh": [4, 4, 1], "largest_force_eV_per_angstrom": 0.063, "relaxation_settled": true, "thickest_mixed_layer_angstrom": 2.9, "contact_atoms": 51, "contact_atoms_over_3.6_angstrom_from_the_semiconductors": 30, "structure_from_the_learned_potential": {"lattice_angstrom": [[9.0, 0.0, 0.0], [0.0, 9.002, 0.0], [1.29, -1.322, 41.896]], "species": ["Si", "Si", "Si", "Si", "Si", "Er", "Er", "Er", "Er", "Er", "Er", "Er", "Er", "Er", "Er", "Se", "Se", "Se", "Se", "Cd", "Se", "Cd", "Er", "Cd", "Cd", "Te", "Te", "Te", "Te", "Cd", "Cd", "Cd", "Cd", "Se", "Se", "Se", "Se", "Cd", "Cd", "Cd", "Cd", "Te", "Te", "Te", "Te", "Cd", "Cd", "Cd", "Cd", "Se", "Se", "Se", "Se", "Cd", "Cd", "Cd", "Cd", "Te", "Te", "Te", "Te", "Cd", "Cd", "Cd", "Cd", "Se", "Se", "Se", "Se", "Cd", "Cd", "Cd", "Cd", "Te", "Te", "Te", "Te", "Cd", "Cd", "Cd", "Cd", "Se", "Er", "Se", "Se", "Se", "Se", "Se", "Er", "Er", "Er", "Er", "Er", "Er", "Er", "Er", "Er", "Si", "Si", "Si", "Si", "Si", "Si", "Si", "Si", "Si", "Si", "Er", "Er", "Er", "Er", "Er", "Er", "Er", "Er", "Er", "Er", "Si", "Si", "Si", "Si", "Si"], "cartesian_positions_angstrom": [[8.105, 8.869, -19.008], [6.313, 3.477, -19.009], [2.68, 1.666, -18.99], [4.514, 7.063, -18.952], [0.926, 5.263, -18.931], [5.395, 0.78, -18.423], [7.222, 6.165, -18.366], [9.006, 2.572, -18.367], [1.802, 7.954, -18.335], [3.62, 4.364, -18.278], [2.639, 1.642, -16.009], [6.332, 3.455, -16.007], [4.508, 7.118, -15.966], [1.018, 5.23, -15.888], [8.034, 8.892, -15.763], [5.275, 0.816, -15.654], [7.279, 6.12, -15.538], [8.97, 2.574, -15.51], [1.799, 8.001, -15.444], [3.767, 4.311, -14.531], [7.251, 8.935, -13.145], [6.074, 2.992, -12.826], [7.004, 6.359, -12.687], [1.917, 3.039, -12.703], [2.441, 6.01, -12.684], [8.644, 2.49, -11.134], [4.107, 2.132, -10.968], [4.622, 6.668, -10.922], [0.331, 6.738, -10.881], [0.008, 0.208, -9.443], [4.5, 4.341, -9.276], [4.489, 8.966, -9.206], [0.044, 4.464, -9.188], [6.79, 9.01, -7.858], [6.74, 4.495, -7.8], [2.192, 0.011, -7.824], [2.282, 4.492, -7.759], [6.75, 6.751, -6.324], [6.75, 2.25, -6.324], [2.25, 6.751, -6.324], [2.25, 2.25, -6.324], [0.0, 6.751, -4.631], [0.0, 2.25, -4.631], [4.5, 6.751, -4.631], [4.5, 2.25, -4.631], [0.0, 0.0, -2.94], [0.0, 4.501, -2.94], [4.5, 0.0, -2.94], [4.5, 4.501, -2.94], [6.75, 9.002, -1.47], [6.75, 4.501, -1.47], [2.25, 0.0, -1.47], [2.25, 4.501, -1.47], [6.75, 6.751, 0.0], [6.75, 2.25, 0.0], [2.25, 6.751, 0.0], [2.25, 2.25, 0.0], [0.0, 6.751, 1.693], [0.0, 2.25, 1.693], [4.5, 6.751, 1.693], [4.5, 2.25, 1.693], [0.0, 0.0, 3.384], [0.0, 4.501, 3.384], [4.5, 0.0, 3.384], [4.5, 4.501, 3.384], [6.75, 9.002, 4.854], [6.75, 4.501, 4.854], [2.25, 0.0, 4.854], [2.25, 4.501, 4.854], [6.75, 6.751, 6.324], [6.75, 2.25, 6.324], [2.25, 6.751, 6.324], [2.25, 2.25, 6.324], [0.001, 6.696, 7.962], [-0.013, 2.224, 7.914], [4.358, 6.67, 8.394], [4.54, 2.211, 8.13], [5.716, 4.398, 9.539], [5.678, 0.031, 9.586], [8.443, 4.414, 9.544], [8.387, 8.945, 9.622], [1.958, 0.295, 10.142], [3.017, 6.967, 11.246], [2.18, 4.059, 12.265], [5.58, 5.832, 12.429], [7.59, 2.128, 12.416], [0.433, 7.396, 12.506], [4.154, 0.332, 12.491], [1.35, 1.251, 12.676], [6.798, 8.431, 12.8], [8.347, 4.813, 12.816], [4.88, 3.053, 12.909], [2.184, 4.0, 15.21], [5.74, 5.756, 15.28], [7.604, 2.14, 15.257], [0.447, 7.518, 15.3], [4.019, 0.288, 15.296], [8.455, 4.837, 15.824], [4.87, 3.033, 15.825], [6.745, 8.439, 15.854], [1.332, 1.259, 15.837], [3.097, 6.634, 16.169], [8.493, 0.338, 17.492], [3.089, 2.149, 17.458], [1.322, 5.743, 17.576], [6.706, 3.948, 17.487], [4.888, 7.526, 17.587], [0.401, 3.044, 18.227], [4.015, 4.8, 18.297], [2.184, 8.475, 18.296], [7.606, 6.637, 18.245], [5.791, 1.248, 18.236], [8.49, 0.348, 20.536], [3.096, 2.152, 20.568], [1.311, 5.73, 20.578], [6.695, 3.944, 20.557], [4.898, 7.539, 20.57], [0.393, 3.04, 21.285], [4.007, 4.835, 21.346], [2.2, 8.445, 21.305], [7.609, 6.639, 21.283], [5.789, 1.262, 21.274]]}, "structure_relaxed_in_r2scan": {"lattice_angstrom": [[9.0, 0.0, 0.0], [0.0, 9.002, 0.0], [1.35, -1.329, 41.651]], "species": ["Si", "Si", "Si", "Si", "Si", "Er", "Er", "Er", "Er", "Er", "Er", "Er", "Er", "Er", "Er", "Se", "Se", "Se", "Se", "Cd", "Se", "Cd", "Er", "Cd", "Cd", "Te", "Te", "Te", "Te", "Cd", "Cd", "Cd", "Cd", "Se", "Se", "Se", "Se", "Cd", "Cd", "Cd", "Cd", "Te", "Te", "Te", "Te", "Cd", "Cd", "Cd", "Cd", "Se", "Se", "Se", "Se", "Cd", "Cd", "Cd", "Cd", "Te", "Te", "Te", "Te", "Cd", "Cd", "Cd", "Cd", "Se", "Se", "Se", "Se", "Cd", "Cd", "Cd", "Cd", "Te", "Te", "Te", "Te", "Cd", "Cd", "Cd", "Cd", "Se", "Er", "Se", "Se", "Se", "Se", "Se", "Er", "Er", "Er", "Er", "Er", "Er", "Er", "Er", "Er", "Si", "Si", "Si", "Si", "Si", "Si", "Si", "Si", "Si", "Si", "Er", "Er", "Er", "Er", "Er", "Er", "Er", "Er", "Er", "Er", "Si", "Si", "Si", "Si", "Si"], "cartesian_positions_angstrom": [[8.054, 8.886, -18.88], [6.244, 3.49, -18.901], [2.632, 1.684, -18.873], [4.452, 7.076, -18.837], [0.87, 5.277, -18.805], [5.332, 0.779, -18.376], [7.147, 6.167, -18.332], [8.962, 2.608, -18.331], [1.752, 7.972, -18.287], [3.566, 4.382, -18.185], [2.579, 1.664, -15.993], [6.294, 3.47, -16.002], [4.44, 7.116, -15.97], [0.984, 5.228, -15.861], [7.982, 8.899, -15.753], [5.223, 0.808, -15.638], [7.247, 6.133, -15.52], [8.897, 2.574, -15.495], [1.736, 8.03, -15.439], [3.716, 4.288, -14.613], [7.271, 8.958, -13.13], [6.206, 2.952, -12.818], [6.977, 6.429, -12.704], [2.055, 2.937, -12.738], [2.52, 6.053, -12.775], [8.767, 2.447, -11.118], [4.229, 2.147, -10.918], [4.642, 6.697, -10.894], [0.349, 6.692, -10.943], [0.044, 0.145, -9.461], [4.532, 4.376, -9.251], [4.524, 8.979, -9.169], [0.085, 4.456, -9.202], [6.837, 9.004, -7.832], [6.784, 4.498, -7.788], [2.209, 0.0, -7.804], [2.307, 4.497, -7.741], [6.75, 6.751, -6.324], [6.75, 2.25, -6.324], [2.25, 6.751, -6.324], [2.25, 2.25, -6.324], [0.0, 6.751, -4.631], [0.0, 2.25, -4.631], [4.5, 6.751, -4.631], [4.5, 2.25, -4.631], [0.0, 0.0, -2.94], [0.0, 4.501, -2.94], [4.5, 0.0, -2.94], [4.5, 4.501, -2.94], [6.75, 9.002, -1.47], [6.75, 4.501, -1.47], [2.25, 0.0, -1.47], [2.25, 4.501, -1.47], [6.75, 6.751, 0.0], [6.75, 2.25, 0.0], [2.25, 6.751, 0.0], [2.25, 2.25, 0.0], [0.0, 6.751, 1.693], [0.0, 2.25, 1.693], [4.5, 6.751, 1.693], [4.5, 2.25, 1.693], [0.0, 0.0, 3.384], [0.0, 4.501, 3.384], [4.5, 0.0, 3.384], [4.5, 4.501, 3.384], [6.75, 9.002, 4.854], [6.75, 4.501, 4.854], [2.25, 0.0, 4.854], [2.25, 4.501, 4.854], [6.75, 6.751, 6.324], [6.75, 2.25, 6.324], [2.25, 6.751, 6.324], [2.25, 2.25, 6.324], [-0.01, 6.662, 7.964], [-0.003, 2.173, 7.913], [4.317, 6.654, 8.472], [4.56, 2.235, 8.139], [5.827, 4.434, 9.545], [5.652, 0.024, 9.637], [8.574, 4.353, 9.634], [8.388, 8.902, 9.674], [1.966, 0.274, 10.236], [2.992, 7.036, 11.411], [2.173, 4.035, 12.343], [5.589, 5.841, 12.461], [7.575, 2.14, 12.476], [0.365, 7.414, 12.541], [4.156, 0.403, 12.55], [1.34, 1.273, 12.743], [6.763, 8.458, 12.85], [8.323, 4.818, 12.833], [4.859, 3.091, 12.97], [2.183, 3.987, 15.235], [5.764, 5.762, 15.289], [7.602, 2.158, 15.287], [0.426, 7.53, 15.308], [4.006, 0.324, 15.315], [8.502, 4.858, 15.741], [4.876, 3.059, 15.818], [6.706, 8.444, 15.757], [1.313, 1.252, 15.8], [3.098, 6.644, 16.056], [8.502, 0.341, 17.493], [3.096, 2.162, 17.509], [1.336, 5.75, 17.555], [6.68, 3.955, 17.5], [4.875, 7.535, 17.549], [0.385, 3.042, 18.147], [4.017, 4.829, 18.234], [2.187, 8.472, 18.221], [7.608, 6.647, 18.145], [5.798, 1.263, 18.162], [8.484, 0.347, 20.427], [3.105, 2.166, 20.462], [1.303, 5.739, 20.465], [6.693, 3.953, 20.446], [4.91, 7.555, 20.466], [0.392, 3.044, 21.076], [4.004, 4.849, 21.178], [2.199, 8.451, 21.131], [7.617, 6.645, 21.082], [5.791, 1.275, 21.105]]}}], "notes_on_the_results": {"notes": ["in cell 1 the two interfaces together are rich in the semiconductor's anions, as the search could choose among a face's endings and add atoms; a real contact with fewer to draw on could have another barrier", "at electron barriers under 0.14 eV the Fermi level is inside r²SCAN's own conduction band, whose electrons may hold the barrier up", "in its cell the two crystals have mixed, so the interface isn't abrupt: the barrier there is that of the mixed layer found, and not of the contact's own crystal and face, and the interface energy includes the heat of that reaction, as far as this thin cell and short search let it go", "the search could add or remove atoms at the chemical potentials given, as if from a reservoir, and the interface energy includes what that gained; had the two crystals been their only source, with pure elements left over or the alloy's proportions shifted, the same cells would give 0.21 J/m², or less if those elements reacted in turn", "along (001) this ordered alloy is a stack of pure planes, and the search tried only three of each face's four endings, so which parent compound's layer meets the contact, and a surplus of up to a plane, may come from that limit or from only a slight preference"]}, "run_times": ["structure search with the learned potential PET-MAD, 2 runs (122 to 126 atoms): 591 to 883 s each on 16 vCPUs (AMD EPYC).", "r²SCAN relaxation in our DFT code (122 atoms): 344 s on 16 vCPUs (Intel Xeon).", "r²SCAN single point in our DFT code (122 atoms): 3,650 s on 16 vCPUs (AMD EPYC)."]}